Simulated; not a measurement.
{"formula": "RbNdP4O12", "space_group": "P2_1/c", "property": "electric field gradients and quadrupole couplings", "method": {"name": "r²SCAN", "program": "our DFT code", "known_error": "In our tests on 74 crystals, 83 quadrupole couplings of various elements lay typically 10% from the measured ones, and within 25% four times in five, though small ones can be far off."}, "notes": ["The gradients are for atoms at rest. Vzz is the tensor's principal value of largest size. A coupling is the size of eQVzz/h, for the isotope's tabulated quadrupole moment Q (Stone, IAEA, INDC(NDS)-0833, 2021). A site's number counts its element's sites in the structure's order.", "Any hyperfine field from the 4f moments of Nd is left out.", "The remaining notes are on the crystal's structure and ground state.", "Nd is calculated as trivalent, with its 4f electrons held in the core, so their moment and levels are left out. Its PAW file is pslibrary's, regenerated with an added f projector that was set by agreement with VASP.", "The gap in r²SCAN is usually too narrow, but the 4f levels that are left out, above all Pr's and Tb's, can really lie inside a wide gap, and make the real one narrower still."], "caution": "Some of these results are doubtful; see the notes after them.", "values": {"sites": {"Rb": {"Vzz_1e21_V_per_m2": -3.73, "asymmetry": 0.55, "Vzz_axis": "towards a neighbouring O", "isotope": "87Rb", "quadrupole_coupling_size_MHz": 12.0, "highest_NQR_line_MHz": 6.31}, "Nd": {"Vzz_1e21_V_per_m2": null}, "P1": {"Vzz_1e21_V_per_m2": -7.33, "asymmetry": 0.56}, "P2": {"Vzz_1e21_V_per_m2": -7.57, "asymmetry": 0.55}, "P3": {"Vzz_1e21_V_per_m2": -7.89, "asymmetry": 0.38}, "P4": {"Vzz_1e21_V_per_m2": -7.45, "asymmetry": 0.4}, "O1": {"Vzz_1e21_V_per_m2": 13.1, "asymmetry": 0.48, "isotope": "17O", "quadrupole_coupling_size_MHz": 8.14, "highest_NQR_line_MHz": 2.34}, "O2": {"Vzz_1e21_V_per_m2": 8.14, "asymmetry": 0.19, "isotope": "17O", "quadrupole_coupling_size_MHz": 5.04, "highest_NQR_line_MHz": 1.5}, "O3": {"Vzz_1e21_V_per_m2": 8.56, "asymmetry": 0.06, "isotope": "17O", "quadrupole_coupling_size_MHz": 5.3, "highest_NQR_line_MHz": 1.59}, "O4": {"Vzz_1e21_V_per_m2": 13.5, "asymmetry": 0.32, "isotope": "17O", "quadrupole_coupling_size_MHz": 8.36, "highest_NQR_line_MHz": 2.46}, "O5": {"Vzz_1e21_V_per_m2": 8.34, "asymmetry": 0.32, "isotope": "17O", "quadrupole_coupling_size_MHz": 5.16, "highest_NQR_line_MHz": 1.52}, "O6": {"Vzz_1e21_V_per_m2": 13.7, "asymmetry": 0.44, "isotope": "17O", "quadrupole_coupling_size_MHz": 8.46, "highest_NQR_line_MHz": 2.45}, "O7": {"Vzz_1e21_V_per_m2": 13.2, "asymmetry": 0.51, "isotope": "17O", "quadrupole_coupling_size_MHz": 8.17, "highest_NQR_line_MHz": 2.34}, "O8": {"Vzz_1e21_V_per_m2": 8.38, "asymmetry": 0.01, "isotope": "17O", "quadrupole_coupling_size_MHz": 5.19, "highest_NQR_line_MHz": 1.56}, "O9": {"Vzz_1e21_V_per_m2": 8.43, "asymmetry": 0.13, "isotope": "17O", "quadrupole_coupling_size_MHz": 5.22, "highest_NQR_line_MHz": 1.56}, "O10": {"Vzz_1e21_V_per_m2": 8.56, "asymmetry": 0.04, "isotope": "17O", "quadrupole_coupling_size_MHz": 5.3, "highest_NQR_line_MHz": 1.59}, "O11": {"Vzz_1e21_V_per_m2": 8.21, "asymmetry": 0.16, "isotope": "17O", "quadrupole_coupling_size_MHz": 5.08, "highest_NQR_line_MHz": 1.52}, "O12": {"Vzz_1e21_V_per_m2": 8.53, "asymmetry": 0.07, "isotope": "17O", "quadrupole_coupling_size_MHz": 5.28, "highest_NQR_line_MHz": 1.58}}}, "structure": {"cell": {"a": 10.514, "b": 9.092, "c": 12.941, "beta": 125.17}, "sites": [["Rb", "4e", 0.2426, 0.0715, 0.0433], ["Nd", "4e", 0.3157, 0.7271, 0.8158], ["P", "4e", 0.0242, 0.0263, 0.2742], ["P", "4e", 0.1973, 0.6019, 0.0209], ["P", "4e", 0.3197, 0.1726, 0.3588], ["P", "4e", 0.3836, 0.0959, 0.7395], ["O", "4e", 0.0393, 0.5423, 0.8955], ["O", "4e", 0.0664, 0.5843, 0.7133], ["O", "4e", 0.1327, 0.594, 0.3067], ["O", "4e", 0.1527, 0.3449, 0.8357], ["O", "4e", 0.16, 0.7041, 0.0898], ["O", "4e", 0.2616, 0.0522, 0.5949], ["O", "4e", 0.2732, 0.2068, 0.7514], ["O", "4e", 0.301, 0.6538, 0.9852], ["O", "4e", 0.3637, 0.0355, 0.3238], ["O", "4e", 0.4235, 0.2404, 0.4859], ["O", "4e", 0.4238, 0.534, 0.3231], ["O", "4e", 0.4871, 0.6816, 0.7467]], "relaxed_in": "r²SCAN", "starting_structure": "a measured one from the Crystallography Open Database"}, "ground_state": {"method": "r²SCAN", "program": "our DFT code", "energy_above_hull_meV_per_atom": 0, "magnetic_order_without_4f_moments": "none"}, "notes_on_the_results": {"notes": ["In 10²¹ V/m², Vzz comes out as +9.79 (asymmetry 0.83) at Nd. That isn't given as a value, since the 4f electrons are frozen as a round shell, which leaves out their own gradient.", "Where the asymmetry is near 1, Vzz's sign and axis say little."]}, "run_times": {"this_property": ["Our DFT code, r²SCAN single point with electric field gradients (72 atoms, 36 k-points): 39 s on 16 vCPUs (Intel Xeon)."]}}